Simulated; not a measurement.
{"formula": "Li2TiSiO5", "space_group": "P4/nmm", "property": "lattice thermal conductivity", "of": {"temperature_K": 300}, "method": {"name": "harmonic phonons by finite displacements in r²SCAN", "program": "Our DFT code for the forces and phonopy 4.13 for the interpolation, with our own scripts for the force constants and sums", "known_error": "In our tests of r²SCAN, 11 of 136 crystals with a measured structure had an imaginary mode, and in 7 crystals whose lowest mode was at 20i to 73i cm⁻¹, VASP's lay within 9 cm⁻¹ of it."}, "notes": ["The remaining notes are on the crystal's structure and ground state.", "In a wide-gap oxide of Ti, V, Nb, Ta, Mo or W, the gap in r²SCAN is typically 0 to 15% below the measured edge of absorption, by our tests."], "caution": "Some of these results are doubtful; see the notes after them.", "values": {"conductivity_W_per_m_K": null}, "structure": {"origin_choice": 2, "cell": {"a": 6.426, "c": 4.394}, "sites": [["Li", "4d", 0, 0, 0], ["Ti", "2c", 0.25, 0.25, 0.4035], ["Si", "2b", 0.75, 0.25, 0.5], ["O", "2c", 0.25, 0.25, 0.792], ["O", "8i", 0.25, 0.5449, 0.2824]], "relaxed_in": "r²SCAN", "starting_structure": "a calculated one from the Materials Project"}, "ground_state": {"method": "r²SCAN", "program": "our DFT code", "energy_above_hull_meV_per_atom": 0, "magnetic_order": "none"}, "notes_on_the_results": {"notes": ["No conductivity was calculated, since the Boltzmann equation needs every phonon to be real.", "There are imaginary modes at 6 of the 7 wavevectors that were calculated. The lowest calculated mode is 92i cm⁻¹ at Z. It has 46% of its kinetic energy on O and 45% on Li, and moves the atoms mostly perpendicular to c. Li moves furthest. So the crystal would distort at 0 K, unless zero-point motion prevents it. Heat can make such a structure stable, which harmonic phonons can't show."]}, "run_times": {"this_property": ["Our DFT code, r²SCAN single point, 15 runs (18 atoms, 64 k-points): 11 to 20 s each on 4 vCPUs (AMD EPYC), summing to 4.5 min.", "Our DFT code, r²SCAN single point, 45 runs: from 10 s (36 atoms, 32 k-points) to 35 s (72 atoms, 16 k-points) on 16 vCPUs (AMD EPYC), summing to 14 min.", "Our DFT code, r²SCAN DFPT permittivity and Born charges with their ground state (18 atoms, 48 k-points, further k-points of its own for the field's response): 11 s on 16 vCPUs (AMD EPYC).", "phonopy, phonon spectrum and thermal properties from given force constants (18 atoms): 8 s on 4 vCPUs (Intel Xeon).", "phonopy, phonon density of states from given force constants (18 atoms): 3 s on 4 vCPUs (Intel Xeon).", "Together these used 4.1 vCPU-hours."]}}